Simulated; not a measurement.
{"formula": "Sc3Mg2Pd3", "space_group": "P6_3/mcm", "property": "electric field gradients and quadrupole couplings", "method": {"name": "r²SCAN", "program": "our DFT code", "known_error": "In our tests on 74 crystals, 83 quadrupole couplings of various elements lay typically 10% from the measured ones, and within 25% four times in five, though small ones can be far off."}, "notes": ["The gradients are for atoms at rest. Vzz is the tensor's principal value of largest size. A coupling is the size of eQVzz/h, for the isotope's tabulated quadrupole moment Q (Stone, IAEA, INDC(NDS)-0833, 2021).", "The gradient at Pd is what is left of large parts that cancel. In our repeats of gradients over 0.3 × 10²¹ V/m² that passed our other checks, our DFT code's and VASP's sizes differed by over a quarter at 3 of 36 sites of Pd and 12 of 55 of Pt."], "caution": "Some of these results are doubtful; see the notes after them.", "values": {"sites": {"Sc": {"Vzz_1e21_V_per_m2": 1.29, "asymmetry": 0.79, "Vzz_axis": "at right angles to c (towards a neighbouring Pd)", "isotope": "45Sc", "quadrupole_coupling_size_MHz": 6.87, "highest_NQR_line_MHz": 1.37}, "Mg": {"Vzz_1e21_V_per_m2": 0.2, "asymmetry": 0.0, "isotope": "25Mg", "quadrupole_coupling_size_MHz": 0.98, "highest_NQR_line_MHz": 0.294}, "Pd": {"Vzz_1e21_V_per_m2": -5.9, "asymmetry": 0.92, "isotope": "105Pd", "quadrupole_coupling_size_MHz": 94.2, "highest_NQR_line_MHz": 25.3}}}, "structure": {"cell": {"a": 7.931, "c": 5.509}, "sites": [["Sc", "6g", 0.2508, 0, 0.25], ["Mg", "4d", "1/3", "2/3", 0], ["Pd", "6g", 0.6026, 0, 0.25]], "relaxed_in": "r²SCAN", "starting_structure": "a calculated one from the Alexandria database"}, "ground_state": {"method": "r²SCAN", "program": "our DFT code", "energy_above_hull_meV_per_atom": 1, "magnetic_order": "none"}, "notes_on_the_results": {"notes": ["At Mg and Pd, a coarser mesh of k-points may change the gradient by up to a quarter, or by 0.04 × 10²¹ V/m² where it is small.", "Where the asymmetry is near 1, Vzz's sign and axis say little."]}, "run_times": {"this_property": ["Our DFT code, r²SCAN single point with electric field gradients (16 atoms, 768 k-points): 23 s on 16 vCPUs (Intel Xeon).", "Our DFT code, r²SCAN single point with electric field gradients (16 atoms, 441 k-points): 23 s on 4 vCPUs (AMD EPYC).", "Together these used 7.7 vCPU-minutes."]}}